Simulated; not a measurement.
{"formula": "ZnTiTeO6", "space_group": "P-31c", "property": "elastic stiffness", "method": {"name": "r²SCAN, from the stresses under strains of about 1% with the atoms relaxed, at 0 K", "program": "dft", "known_error": "In our tests of r²SCAN on semiconductors and insulators without moments, the bulk modulus was typically 6% from the measured one (167 crystals), and the shear modulus 4%, mostly too high (57)."}, "notes": ["The constants are the independent ones, in Voigt's notation, with x along a and y in the plane of a and b.", "The first three moduli are a polycrystal's, as Hill's means of Reuss's and Voigt's bounds, and they give the sound speeds and the Debye temperature. The hydrostatic bulk modulus is a single crystal's, in the limit of zero pressure. The minimum conductivity is Cahill's estimate of what vibrations alone would carry in the same solid fully disordered, at high temperature, and isn't the crystal's.", "An elastically stable crystal can still have unstable vibrations.", "The values leave out spin–orbit coupling.", "The remaining notes are on the crystal's structure and ground state.", "The gap in r²SCAN is typically 20 to 30% too narrow, by our tests."], "structure": {"cell": {"a": 5.08, "c": 8.959}, "sites": [["Zn", "2b", 0, 0, 0], ["Ti", "2c", "1/3", "2/3", 0.25], ["Te", "2d", "2/3", "1/3", 0.25], ["O", "12i", 0.0056, 0.3578, 0.6334]], "relaxed_in": "r²SCAN", "starting_structure": "a calculated one from the Alexandria database"}, "values": {"bulk_modulus_GPa": 145, "shear_modulus_GPa": 55.4, "young_modulus_GPa": 147, "poisson_ratio": 0.33, "elastically_stable": true, "elastic_constants_GPa": {"C11": 293, "C12": 154, "C13": 75.4, "C33": 180, "C44": 39.0, "C15": -13.3}, "density_g_per_cm3": 5.59, "hydrostatic_bulk_modulus_GPa": 137, "bulk_modulus_bounds_GPa": [137, 153], "shear_modulus_bounds_GPa": [50.6, 60.3], "universal_anisotropy_index": 1.1, "bulk_over_shear_modulus": 2.61, "young_moduli_along_x_y_z_GPa": [194, 194, 154], "linear_compressibilities_along_x_y_z_per_TPa": [1.51, 1.51, 4.29], "longitudinal_sound_speed_km_per_s": 6.26, "transverse_sound_speed_km_per_s": 3.15, "mean_sound_speed_km_per_s": 3.53, "debye_temperature_K": 471, "minimum_lattice_thermal_conductivity_W_per_m_K": 1.4}, "ground_state": {"method": "r²SCAN", "program": "dft", "energy_above_hull_meV_per_atom": 44, "magnetic_order": "none"}, "run_times": {"this_property": ["r²SCAN relaxation in a fixed cell for the elastic constants, 5 runs (18 atoms, 144 k-points): from 7 s (1 step) to 30 s (6 steps) on 16 vCPUs, summing to 89 s."]}}